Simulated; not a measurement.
{"material": "amorphous Hf₀.₇Ti₀.₃O₂ on Ge", "family": "amorphous insulators on silicon, germanium and other cubic channels", "design": {"channel": "Ge", "host": "Hf", "guest": "Ti", "share": 0.3, "nitrogen": 0}, "what": "one periodic stack of amorphous Hf₀.₇Ti₀.₃O₂ and Ge(001), with two interfaces", "formula": "Hf28Ti12Ge88O96", "method": "A stack is periodic, with two abrupt interfaces on Ge(001), and has no native oxide, interlayer, hydrogen or fixed charge. The insulator has just enough extra anions to take the electrons of the faces' cut bonds. The insulator was melted and quenched between the faces by the learned potential PET-MAD, with every mass set to 25 u, under restraints that keep the channel whole, its back bonds free of anions, the anions apart and the film unpolarised. Then r²SCAN relaxed it for up to about eight steps at one k-point, with the channel's inner planes held, and lined up the two sides by the potentials at their atoms. The insulator's edges are medians over 6 cells of the glass alone, which PET-MAD quenched and r²SCAN relaxed. They are from PBE0 with 1/ε∞ of exact exchange, in one snapshot of PET-MAD's zero-point and 300 K vibrations. The channel's edges are HSE06's at r²SCAN's lattice, with the valence edge raised as spin–orbit coupling raises r²SCAN's. The code is our DFT code, but for the channel's lattice and spin–orbit shift and the glass's ε∞, which are VASP's.", "check_against_measurements": {"summary": "This method failed its check, against internal photoemission from one group on 12 channels and photoemission from seven groups on silicon. Between channels, a change in the insulator's conduction edge over the channel's valence edge was 0.68 eV off (root mean square), where 0.5 was allowed and predicting no change gives 0.70. A change of insulator was 0.69 eV off for electrons, against 0.64, and 0.87 for holes, against 0.92. Without silica, both were about twice as far off as predicting no change. Against internal photoemission, the conduction edges of insulators other than silica lay 0.5 eV too low on silicon, on average, and 0.5 eV too high on germanium. Barriers for holes were 0.7 eV too high on average, and Al₂O₃'s and HfO₂'s on silicon 0.9 to 2.3 eV too high. Nine of the alloy channels weren't compared, SiGe among them. The channel's gap, which the barrier for electrons subtracts, is unchecked, as are the density, the permittivity and the bonds.", "properties": {}}, "caveats": ["The potential feels no long-range field, and it sets where the ions near the interface end up, and so the interface's dipole. Melting eight pairs again in r²SCAN moved their mean barriers by up to 0.7 eV, and the standard errors leave that out.", "A stack has a gap if r²SCAN gives it over 0.3 eV at its one k-point. The others are averaged in, and the mean is unsound if they are the majority.", "By our own rule, a cell is partly crystallised if its cations' strongest Bragg peak is over half a perfect crystal's. Glassy ones have 0.15 to 0.4 of it, and some lie between.", "The hybrid's gaps of these glasses can miss those of real films by about 2 eV either way. Silica's is 9.9 eV against a measured 8.9 (Afanas'ev and Stesmans, 2000)."], "against_photoemission": "This very pair wasn't compared. In the check's HfO₂ on Ge, the insulator's conduction edge over the channel's valence edge is 0.52 eV above one group's measured value, and the barrier for holes is within 0.1 eV of what follows from that group's gap of the insulator. This design may miss by another amount.", "this_stack": {"electron_barrier_ev": 1.622, "hole_barrier_ev": 3.053, "r2scan_gap_at_one_k_point_ev": 0.753}, "mean_of_all_stacks": {"electron_barrier_ev": 1.881, "hole_barrier_ev": 2.792, "percent_with_a_gap": 90.0}, "partly_crystallised": false, "strongest_bragg_peak_of_the_cations": 0.308, "mean_atom_of_the_channel_faces": {"bonds_to_insulator_anions": 2.0, "bonds_to_insulator_cations": 0.0, "bonds_along_the_face": 0.0, "share_with_under_four_bonds": 0.0}, "largest_force_left_ev_angstrom": 0.108, "quench_ps": 13.8, "structure_from_learned_potential": {"lattice_angstrom": [[11.361, 0.0, 0.0], [0.0, 11.361, 0.0], [0.0, 0.0, 30.215]], "sites_fractional": [["Ge", 0.9656, 0.9614, 0.4707], ["Ge", 0.2583, 0.2549, 0.4785], ["Ge", 0.0195, 0.5087, 0.4659], ["Ge", 0.2224, 0.716, 0.4799], ["Ge", 0.5051, 0.9952, 0.4667], ["Ge", 0.6997, 0.2166, 0.4761], ["Ge", 0.5394, 0.5514, 0.4753], ["Ge", 0.7557, 0.7506, 0.4623], ["Ge", 0.1376, 0.3694, 0.4241], ["Ge", 0.3707, 0.1263, 0.4264], ["Ge", 0.1235, 0.8638, 0.4275], ["Ge", 0.3787, 0.6307, 0.4273], ["Ge", 0.6175, 0.3787, 0.4292], ["Ge", 0.8643, 0.1251, 0.4291], ["Ge", 0.6281, 0.8768, 0.4184], ["Ge", 0.8817, 0.6207, 0.4201], ["Ge", 0.9995, 0.2482, 0.38], ["Ge", 0.2472, 0.9983, 0.3797], ["Ge", 0.0024, 0.7497, 0.3755], ["Ge", 0.2552, 0.5017, 0.378], ["Ge", 0.4965, 0.2518, 0.3787], ["Ge", 0.7536, 0.0046, 0.3756], ["Ge", 0.4975, 0.751, 0.376], ["Ge", 0.7477, 0.4941, 0.3781], ["Ge", 0.125, 0.125, 0.329], ["Ge", 0.375, 0.375, 0.329], ["Ge", 0.125, 0.625, 0.329], ["Ge", 0.375, 0.875, 0.329], ["Ge", 0.625, 0.125, 0.329], ["Ge", 0.875, 0.375, 0.329], ["Ge", 0.625, 0.625, 0.329], ["Ge", 0.875, 0.875, 0.329], ["Ge", 0.0, 0.0, 0.282], ["Ge", 0.25, 0.25, 0.282], ["Ge", 0.0, 0.5, 0.282], ["Ge", 0.25, 0.75, 0.282], ["Ge", 0.5, 0.0, 0.282], ["Ge", 0.75, 0.25, 0.282], ["Ge", 0.5, 0.5, 0.282], ["Ge", 0.75, 0.75, 0.282], ["Ge", 0.125, 0.375, 0.235], ["Ge", 0.375, 0.125, 0.235], ["Ge", 0.125, 0.875, 0.235], ["Ge", 0.375, 0.625, 0.235], ["Ge", 0.625, 0.375, 0.235], ["Ge", 0.875, 0.125, 0.235], ["Ge", 0.625, 0.875, 0.235], ["Ge", 0.875, 0.625, 0.235], ["Ge", 0.0, 0.25, 0.188], ["Ge", 0.25, 0.0, 0.188], ["Ge", 0.0, 0.75, 0.188], ["Ge", 0.25, 0.5, 0.188], ["Ge", 0.5, 0.25, 0.188], ["Ge", 0.75, 0.0, 0.188], ["Ge", 0.5, 0.75, 0.188], ["Ge", 0.75, 0.5, 0.188], ["Ge", 0.125, 0.125, 0.141], ["Ge", 0.375, 0.375, 0.141], ["Ge", 0.125, 0.625, 0.141], ["Ge", 0.375, 0.875, 0.141], ["Ge", 0.625, 0.125, 0.141], ["Ge", 0.875, 0.375, 0.141], ["Ge", 0.625, 0.625, 0.141], ["Ge", 0.875, 0.875, 0.141], ["Ge", 0.9982, 0.0021, 0.0961], ["Ge", 0.2501, 0.2543, 0.0906], ["Ge", 0.9997, 0.5007, 0.0893], ["Ge", 0.2506, 0.7462, 0.0927], ["Ge", 0.4999, 0.0005, 0.0949], ["Ge", 0.7536, 0.2515, 0.0941], ["Ge", 0.5016, 0.4967, 0.0931], ["Ge", 0.7555, 0.7463, 0.0948], ["Ge", 0.1182, 0.3709, 0.0392], ["Ge", 0.3889, 0.1307, 0.046], ["Ge", 0.1149, 0.8724, 0.0507], ["Ge", 0.3797, 0.6229, 0.0458], ["Ge", 0.6295, 0.3703, 0.0462], ["Ge", 0.8852, 0.1333, 0.0485], ["Ge", 0.6277, 0.8727, 0.0525], ["Ge", 0.8781, 0.6358, 0.0416], ["Ge", 0.0247, 0.2078, 0.99], ["Ge", 0.2393, 0.0085, 0.0121], ["Ge", 0.9656, 0.8034, 0.9956], ["Ge", 0.2604, 0.4937, 0.9984], ["Ge", 0.5472, 0.2175, 0.9948], ["Ge", 0.7512, 0.0058, 0.0109], ["Ge", 0.5259, 0.7389, 0.0023], ["Ge", 0.7277, 0.5208, 0.0015], ["O", 0.0664, 0.5021, 0.8266], ["O", 0.0732, 0.126, 0.8214], ["O", 0.2528, 0.5123, 0.586], ["O", 0.5496, 0.7989, 0.6637], ["O", 0.563, 0.7448, 0.5822], ["O", 0.0059, 0.7414, 0.5748], ["O", 0.2668, 0.5317, 0.7923], ["Hf", 0.9147, 0.895, 0.5686], ["O", 0.682, 0.9873, 0.6667], ["O", 0.3127, 0.7567, 0.6209], ["O", 0.3286, 0.3926, 0.9631], ["Ti", 0.2075, 0.3923, 0.8203], ["Hf", 0.1659, 0.663, 0.5938], ["O", 0.3743, 0.2988, 0.5996], ["O", 0.4214, 0.8089, 0.8752], ["O", 0.9337, 0.1925, 0.5622], ["Hf", 0.6136, 0.1583, 0.8908], ["O", 0.7556, 0.5934, 0.7627], ["O", 0.8578, 0.9141, 0.9829], ["Ti", 0.4765, 0.2671, 0.7898], ["O", 0.2543, 0.7469, 0.5382], ["Hf", 0.5801, 0.5126, 0.748], ["Hf", 0.4197, 0.1214, 0.6204], ["O", 0.2736, 0.0022, 0.7858], ["O", 0.2139, 0.4397, 0.6798], ["O", 0.7247, 0.3023, 0.6906], ["Hf", 0.1456, 0.6678, 0.8125], ["O", 0.4057, 0.1693, 0.7545], ["Hf", 0.4183, 0.6361, 0.8522], ["Ti", 0.5836, 0.948, 0.7135], ["O", 0.8906, 0.5247, 0.6846], ["O", 0.4487, 0.8691, 0.7451], ["O", 0.9846, 0.9604, 0.8636], ["O", 0.0212, 0.9848, 0.5248], ["O", 0.9044, 0.3883, 0.7678], ["O", 0.8081, 0.8002, 0.6136], ["Hf", 0.7528, 0.1767, 0.5847], ["Ti", 0.9043, 0.8191, 0.8667], ["Hf", 0.371, 0.7977, 0.6866], ["Ti", 0.9003, 0.5404, 0.7459], ["Hf", 0.9352, 0.1403, 0.8742], ["O", 0.1475, 0.113, 0.9863], ["O", 0.4345, 0.4147, 0.7471], ["O", 0.2992, 0.9265, 0.9684], ["O", 0.0178, 0.9864, 0.6083], ["Hf", 0.3062, 0.5238, 0.7233], ["O", 0.0235, 0.6423, 0.7544], ["Hf", 0.6488, 0.4905, 0.8963], ["Hf", 0.5707, 0.6203, 0.6375], ["O", 0.0185, 0.6984, 0.862], ["Hf", 0.4015, 0.8879, 0.8084], ["O", 0.203, 0.6149, 0.9678], ["O", 0.6343, 0.0834, 0.7369], ["O", 0.8223, 0.7896, 0.8164], ["O", 0.4302, 0.0015, 0.6788], ["O", 0.8561, 0.8485, 0.4962], ["Hf", 0.1067, 0.1227, 0.5674], ["Ti", 0.3847, 0.4388, 0.5636], ["Hf", 0.9106, 0.6525, 0.626], ["O", 0.5438, 0.1682, 0.8309], ["O", 0.0067, 0.525, 0.5983], ["O", 0.0168, 0.5259, 0.9237], ["O", 0.8145, 0.3507, 0.6083], ["O", 0.5349, 0.9992, 0.8991], ["O", 0.7573, 0.9946, 0.5716], ["Ti", 0.6822, 0.7547, 0.79], ["O", 0.9733, 0.9067, 0.6967], ["Hf", 0.2903, 0.0739, 0.7192], ["O", 0.4853, 0.96, 0.5929], ["O", 0.3125, 0.1946, 0.6702], ["O", 0.6561, 0.1047, 0.9783], ["Ti", 0.7438, 0.1444, 0.6945], ["O", 0.7509, 0.4641, 0.948], ["Hf", 0.9617, 0.3691, 0.5658], ["O", 0.5871, 0.8586, 0.8236], ["O", 0.363, 0.3237, 0.8289], ["Ti", 0.7691, 0.4324, 0.6579], ["Ti", 0.1165, 0.6506, 0.9198], ["Hf", 0.9945, 0.0678, 0.6703], ["O", 0.6401, 0.5097, 0.686], ["O", 0.111, 0.1146, 0.7254], ["O", 0.5918, 0.656, 0.8802], ["O", 0.0711, 0.6987, 0.6557], ["O", 0.6129, 0.6171, 0.9831], ["O", 0.4467, 0.6166, 0.697], ["Hf", 0.6488, 0.894, 0.6122], ["Ti", 0.1373, 0.9738, 0.8206], ["O", 0.2379, 0.6356, 0.8747], ["O", 0.4662, 0.5427, 0.5255], ["O", 0.4418, 0.8933, 0.5043], ["O", 0.6034, 0.0974, 0.493], ["O", 0.7279, 0.2703, 0.5286], ["O", 0.5231, 0.8205, 0.9536], ["Hf", 0.3586, 0.9757, 0.9113], ["O", 0.0995, 0.8377, 0.7878], ["O", 0.3176, 0.7413, 0.806], ["O", 0.7794, 0.8185, 0.9031], ["O", 0.4839, 0.5028, 0.6081], ["O", 0.9773, 0.1889, 0.9357], ["O", 0.4625, 0.477, 0.8853], ["O", 0.1624, 0.1588, 0.5049], ["O", 0.127, 0.3132, 0.5733], ["O", 0.3441, 0.347, 0.5117], ["O", 0.2724, 0.0795, 0.5874], ["Hf", 0.4142, 0.8218, 0.5633], ["O", 0.7975, 0.5107, 0.8539], ["O", 0.9308, 0.3283, 0.8656], ["O", 0.8568, 0.1857, 0.8099], ["O", 0.9401, 0.434, 0.5067], ["O", 0.7733, 0.0988, 0.8887], ["O", 0.1444, 0.3197, 0.7742], ["O", 0.5307, 0.2663, 0.9387], ["O", 0.116, 0.6069, 0.4959], ["Hf", 0.6058, 0.8305, 0.8946], ["O", 0.5373, 0.6315, 0.7953], ["Ti", 0.9576, 0.4832, 0.8707], ["Hf", 0.0898, 0.7934, 0.7146], ["Hf", 0.2195, 0.3165, 0.6333], ["O", 0.6317, 0.3664, 0.7822], ["O", 0.8875, 0.1414, 0.7228], ["O", 0.0265, 0.7768, 0.9428], ["Hf", 0.3535, 0.3244, 0.9027], ["O", 0.1942, 0.3612, 0.8802], ["O", 0.7448, 0.5753, 0.6206], ["O", 0.2397, 0.9378, 0.864], ["O", 0.6723, 0.3278, 0.8717], ["O", 0.5941, 0.1687, 0.6127], ["O", 0.3444, 0.1469, 0.9078], ["O", 0.2248, 0.9072, 0.6984], ["O", 0.2478, 0.693, 0.7201], ["Hf", 0.7811, 0.3406, 0.8179], ["O", 0.8399, 0.1278, 0.6434], ["Hf", 0.0056, 0.2124, 0.7678], ["O", 0.6565, 0.6535, 0.4907], ["O", 0.6811, 0.8311, 0.7405], ["O", 0.0942, 0.1887, 0.6389]]}, "structure_after_r2scan": {"lattice_angstrom": [[11.361, 0.0, 0.0], [0.0, 11.361, 0.0], [0.0, 0.0, 30.215]], "sites_fractional": [["Ge", 0.9635, 0.9605, 0.4685], ["Ge", 0.2549, 0.2543, 0.476], ["Ge", 0.0179, 0.5083, 0.4634], ["Ge", 0.2196, 0.7166, 0.477], ["Ge", 0.5063, 0.996, 0.4647], ["Ge", 0.7006, 0.2178, 0.474], ["Ge", 0.5365, 0.5512, 0.4735], ["Ge", 0.7536, 0.7499, 0.4601], ["Ge", 0.1363, 0.37, 0.4228], ["Ge", 0.3698, 0.1255, 0.426], ["Ge", 0.1212, 0.8648, 0.4265], ["Ge", 0.3778, 0.6316, 0.4267], ["Ge", 0.6167, 0.3785, 0.4286], ["Ge", 0.864, 0.1249, 0.4288], ["Ge", 0.6272, 0.877, 0.4172], ["Ge", 0.8804, 0.6204, 0.4189], ["Ge", 0.9989, 0.2477, 0.3787], ["Ge", 0.247, 0.9984, 0.3784], ["Ge", 0.002, 0.7492, 0.3744], ["Ge", 0.255, 0.502, 0.3768], ["Ge", 0.496, 0.2509, 0.3779], ["Ge", 0.7539, 0.0047, 0.3747], ["Ge", 0.4966, 0.7505, 0.375], ["Ge", 0.7464, 0.4935, 0.3769], ["Ge", 0.125, 0.125, 0.329], ["Ge", 0.375, 0.375, 0.329], ["Ge", 0.125, 0.625, 0.329], ["Ge", 0.375, 0.875, 0.329], ["Ge", 0.625, 0.125, 0.329], ["Ge", 0.875, 0.375, 0.329], ["Ge", 0.625, 0.625, 0.329], ["Ge", 0.875, 0.875, 0.329], ["Ge", 0.0, 0.0, 0.282], ["Ge", 0.25, 0.25, 0.282], ["Ge", 0.0, 0.5, 0.282], ["Ge", 0.25, 0.75, 0.282], ["Ge", 0.5, 0.0, 0.282], ["Ge", 0.75, 0.25, 0.282], ["Ge", 0.5, 0.5, 0.282], ["Ge", 0.75, 0.75, 0.282], ["Ge", 0.125, 0.375, 0.235], ["Ge", 0.375, 0.125, 0.235], ["Ge", 0.125, 0.875, 0.235], ["Ge", 0.375, 0.625, 0.235], ["Ge", 0.625, 0.375, 0.235], ["Ge", 0.875, 0.125, 0.235], ["Ge", 0.625, 0.875, 0.235], ["Ge", 0.875, 0.625, 0.235], ["Ge", 0.0, 0.25, 0.188], ["Ge", 0.25, 0.0, 0.188], ["Ge", 0.0, 0.75, 0.188], ["Ge", 0.25, 0.5, 0.188], ["Ge", 0.5, 0.25, 0.188], ["Ge", 0.75, 0.0, 0.188], ["Ge", 0.5, 0.75, 0.188], ["Ge", 0.75, 0.5, 0.188], ["Ge", 0.125, 0.125, 0.141], ["Ge", 0.375, 0.375, 0.141], ["Ge", 0.125, 0.625, 0.141], ["Ge", 0.375, 0.875, 0.141], ["Ge", 0.625, 0.125, 0.141], ["Ge", 0.875, 0.375, 0.141], ["Ge", 0.625, 0.625, 0.141], ["Ge", 0.875, 0.875, 0.141], ["Ge", 0.9988, 0.0012, 0.096], ["Ge", 0.2498, 0.2543, 0.0904], ["Ge", 0.9989, 0.5005, 0.0894], ["Ge", 0.2498, 0.7458, 0.0926], ["Ge", 0.4992, 0.0009, 0.0949], ["Ge", 0.7535, 0.2521, 0.0943], ["Ge", 0.5006, 0.4974, 0.093], ["Ge", 0.7543, 0.7467, 0.0946], ["Ge", 0.1161, 0.3701, 0.0388], ["Ge", 0.3877, 0.1297, 0.0451], ["Ge", 0.1154, 0.8727, 0.0494], ["Ge", 0.3779, 0.6224, 0.0445], ["Ge", 0.6289, 0.3702, 0.0457], ["Ge", 0.8829, 0.1311, 0.0484], ["Ge", 0.6252, 0.872, 0.0518], ["Ge", 0.8766, 0.6354, 0.0408], ["Ge", 0.0217, 0.205, 0.9897], ["Ge", 0.2374, 0.0109, 0.011], ["Ge", 0.9639, 0.8034, 0.9955], ["Ge", 0.2571, 0.4922, 0.998], ["Ge", 0.5475, 0.2162, 0.9947], ["Ge", 0.7503, 0.0035, 0.0106], ["Ge", 0.5258, 0.7365, 0.0016], ["Ge", 0.7264, 0.5199, 0.0008], ["O", 0.0593, 0.4992, 0.8258], ["O", 0.0676, 0.1214, 0.8195], ["O", 0.2487, 0.5129, 0.5831], ["O", 0.5449, 0.7966, 0.6618], ["O", 0.5607, 0.7434, 0.5804], ["O", 0.0015, 0.7403, 0.5727], ["O", 0.2559, 0.5282, 0.7889], ["Hf", 0.9099, 0.8936, 0.5662], ["O", 0.6783, 0.9833, 0.6653], ["O", 0.3087, 0.7555, 0.6185], ["O", 0.3219, 0.3911, 0.9615], ["Ti", 0.2014, 0.3897, 0.8188], ["Hf", 0.1622, 0.6636, 0.5914], ["O", 0.3694, 0.2977, 0.5974], ["O", 0.4177, 0.8047, 0.8739], ["O", 0.9296, 0.1903, 0.5594], ["Hf", 0.6068, 0.1569, 0.8901], ["O", 0.7511, 0.5909, 0.761], ["O", 0.8564, 0.913, 0.9817], ["Ti", 0.471, 0.2658, 0.7883], ["O", 0.2499, 0.7486, 0.5354], ["Hf", 0.5764, 0.5081, 0.7467], ["Hf", 0.4154, 0.1192, 0.6181], ["O", 0.2675, 0.9971, 0.783], ["O", 0.2118, 0.4369, 0.6775], ["O", 0.7195, 0.2985, 0.6883], ["Hf", 0.1399, 0.6648, 0.8114], ["O", 0.3977, 0.1689, 0.753], ["Hf", 0.4157, 0.633, 0.8515], ["Ti", 0.5783, 0.9449, 0.7117], ["O", 0.8866, 0.5214, 0.6832], ["O", 0.4413, 0.8684, 0.7431], ["O", 0.9804, 0.9573, 0.8624], ["O", 0.0193, 0.982, 0.5227], ["O", 0.8983, 0.3846, 0.7661], ["O", 0.8029, 0.7975, 0.6108], ["Hf", 0.7496, 0.1754, 0.5826], ["Ti", 0.8996, 0.8163, 0.8648], ["Hf", 0.3668, 0.7948, 0.6843], ["Ti", 0.8959, 0.5372, 0.7444], ["Hf", 0.9298, 0.1361, 0.8737], ["O", 0.1492, 0.1176, 0.9845], ["O", 0.4299, 0.4132, 0.7455], ["O", 0.2959, 0.9294, 0.9666], ["O", 0.0128, 0.9849, 0.606], ["Hf", 0.3019, 0.5222, 0.721], ["O", 0.019, 0.6391, 0.7528], ["Hf", 0.6453, 0.4872, 0.896], ["Hf", 0.5668, 0.6173, 0.6358], ["O", 0.0143, 0.6973, 0.8609], ["Hf", 0.3951, 0.8836, 0.8071], ["O", 0.2009, 0.613, 0.9664], ["O", 0.6278, 0.0811, 0.7348], ["O", 0.8185, 0.7886, 0.8142], ["O", 0.4262, 0.9992, 0.6767], ["O", 0.8536, 0.8489, 0.4939], ["Hf", 0.1021, 0.1205, 0.5646], ["Ti", 0.3802, 0.4389, 0.5609], ["Hf", 0.9073, 0.6505, 0.6235], ["O", 0.5384, 0.1676, 0.8295], ["O", 0.0018, 0.5242, 0.5952], ["O", 0.0143, 0.524, 0.9228], ["O", 0.813, 0.3479, 0.6068], ["O", 0.5339, 0.995, 0.8969], ["O", 0.7527, 0.9933, 0.5695], ["Ti", 0.6771, 0.7511, 0.7888], ["O", 0.9687, 0.9033, 0.6943], ["Hf", 0.2855, 0.0702, 0.7171], ["O", 0.4807, 0.9578, 0.5907], ["O", 0.3069, 0.1897, 0.6677], ["O", 0.6536, 0.1021, 0.9776], ["Ti", 0.7383, 0.1412, 0.6924], ["O", 0.7494, 0.4625, 0.947], ["Hf", 0.9582, 0.3673, 0.5633], ["O", 0.5811, 0.8537, 0.822], ["O", 0.3588, 0.3258, 0.8271], ["Ti", 0.7646, 0.4303, 0.656], ["Ti", 0.1131, 0.6498, 0.9193], ["Hf", 0.9896, 0.0654, 0.6681], ["O", 0.6357, 0.5064, 0.6846], ["O", 0.1059, 0.1121, 0.7235], ["O", 0.59, 0.6522, 0.8783], ["O", 0.0664, 0.6964, 0.6536], ["O", 0.6105, 0.6142, 0.9812], ["O", 0.4417, 0.6141, 0.6942], ["Hf", 0.6451, 0.8926, 0.61], ["Ti", 0.1334, 0.9712, 0.8188], ["O", 0.2332, 0.6321, 0.8729], ["O", 0.4574, 0.5473, 0.523], ["O", 0.4432, 0.8936, 0.5025], ["O", 0.6041, 0.0991, 0.4905], ["O", 0.7259, 0.2717, 0.5269], ["O", 0.5197, 0.8166, 0.9522], ["Hf", 0.358, 0.9735, 0.9099], ["O", 0.0952, 0.8348, 0.7862], ["O", 0.3133, 0.7365, 0.8043], ["O", 0.7766, 0.8141, 0.9019], ["O", 0.4818, 0.5009, 0.6054], ["O", 0.9729, 0.1839, 0.9352], ["O", 0.4582, 0.4747, 0.8849], ["O", 0.157, 0.1582, 0.5019], ["O", 0.1229, 0.3111, 0.5712], ["O", 0.3407, 0.3473, 0.5092], ["O", 0.2682, 0.079, 0.5847], ["Hf", 0.4121, 0.8189, 0.5607], ["O", 0.7937, 0.5071, 0.8529], ["O", 0.9257, 0.3232, 0.8646], ["O", 0.8518, 0.1825, 0.8087], ["O", 0.9394, 0.432, 0.5042], ["O", 0.7672, 0.0998, 0.8871], ["O", 0.1364, 0.3154, 0.7736], ["O", 0.529, 0.2659, 0.9386], ["O", 0.1145, 0.6069, 0.4926], ["Hf", 0.603, 0.8263, 0.8935], ["O", 0.5318, 0.6267, 0.7941], ["Ti", 0.9529, 0.4783, 0.8705], ["Hf", 0.0851, 0.7907, 0.7126], ["Hf", 0.2155, 0.313, 0.6311], ["O", 0.6277, 0.3628, 0.7805], ["O", 0.8817, 0.1374, 0.7208], ["O", 0.0241, 0.7751, 0.9424], ["Hf", 0.3488, 0.3238, 0.9017], ["O", 0.1895, 0.3576, 0.8787], ["O", 0.7412, 0.5717, 0.6188], ["O", 0.2409, 0.9367, 0.8613], ["O", 0.6661, 0.3263, 0.8702], ["O", 0.5909, 0.1653, 0.611], ["O", 0.3473, 0.1451, 0.905], ["O", 0.2194, 0.9045, 0.6957], ["O", 0.2432, 0.6906, 0.7173], ["Hf", 0.7766, 0.3375, 0.8169], ["O", 0.835, 0.1246, 0.6413], ["Hf", 0.999, 0.2074, 0.7662], ["O", 0.6542, 0.6527, 0.4882], ["O", 0.6743, 0.8264, 0.739], ["O", 0.0881, 0.1873, 0.6369]]}, "definitions": "The barrier for holes is the channel's valence edge less the insulator's, and that for electrons is the insulator's conduction edge less the channel's. By our own rule, the glass's valence edge passes over one filled level for every 20 anions, which in oxides usually puts it 0.2 to 0.7 eV under the highest, and with nitrogen can put it further. Its conduction edge passes over up to as many empty levels that are spread over fewer than ten atoms.", "run_times": ["r²SCAN and HSE06 on the channel's crystal in our DFT code (8 atoms): 44 s on 16 vCPUs (Intel Xeon).", "melt, quench and vibrations of the glass with PET-MAD, 6 runs (99 atoms): 1,071 to 1,687 s each on 4 vCPUs (AMD EPYC, Intel Xeon).", "r²SCAN relaxation of the glass in our DFT code, 6 runs (99 atoms): 210 to 593 s each on 16 vCPUs (AMD EPYC).", "levels of the glass in our DFT code, once with HSE06 and twice with dielectric-dependent PBE0, 6 runs (99 atoms): 359 to 707 s each on 16 vCPUs (AMD EPYC, Intel Xeon).", "melt and quench of the insulator on the channel with PET-MAD, 10 runs (224 atoms): 594 to 1,054 s each on 16 vCPUs (AMD EPYC, Intel Xeon).", "r²SCAN relaxation of the stack in our DFT code, 10 runs (224 atoms): 370 to 899 s each on 16 vCPUs (AMD EPYC, Intel Xeon)."]}